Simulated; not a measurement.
{"formula": "TlGaTe2", "space_group": "I4/mcm", "property": "relaxed structure and ground state", "method": {"name": "r²SCAN+D3", "program": "dft", "in_general": "The crystal is relaxed with density functional theory in a plane-wave PAW code, using r²SCAN+D3, with spin. That is r²SCAN, a meta-GGA functional, with the D3(BJ) correction for dispersion forces. DFT starts from a learned potential's guess (PET-MAD or PET-OMat) where that lies near the starting structure, and from the starting structure too where the guess goes far. A few collinear magnetic orders are tried wherever a moment survives, and the relaxation keeps the starting symmetry unless such an order lowers it. All this is at 0 K, for perfectly ordered crystals, without zero-point energy, spin–orbit coupling or a Hubbard U. D3 adds an attraction between pairs of atoms, whose strength goes by their elements and their numbers of neighbours. It is used with Becke–Johnson damping and without its three-body term. D4 has one, but its pair terms differ too, since they depend on charges and have other fitted numbers. In the binding between layers, chains or molecules, that difference outweighed the triples in about half of 38 crystals that we compared. For some elements the pairs' strength can change abruptly with the number of neighbours, which put steps of up to 75 meV per atom in the energies of their measured crystals as we scaled the cells. Such steps turned up with Cr, Mn, Fe, Co, Ni, Ge, Mo, Tc, Ru, Pd, In, Sn, W, Re, Tl and Pb, though seldom with some of them.", "caveats": ["Spin–orbit coupling, which is left out, may narrow or close this gap. In our tests on 202 insulators with thallium, pooled over methods from PBE and r²SCAN to hybrids and G₀W₀, it took 0.15 eV off the gap in the median, and up to 1.0."]}, "notes": ["The dispersion term of r²SCAN+D3 can change abruptly with an atom's number of neighbours. As we scaled measured crystals' cells, this put steps of up to 6 meV per atom in the energies of some with Tl. We didn't check this crystal or its elements' references for such a step. One could make its cell and energy wrong."], "values": {"volume_Å3_per_atom": 30.75, "density_g_per_cm3": 7.15, "formation_energy_eV_per_atom": -0.448, "band_gap_eV": 0.73, "least_direct_gap_eV": 0.79, "magnetic_order": "none"}, "structure": {"cell": {"a": 8.482, "c": 6.838}, "sites": [["Tl", "4a", 0, 0, 0.25], ["Ga", "4b", 0, 0.5, 0.25], ["Te", "8h", 0.1685, 0.6685, 0]], "relaxed_in": "r²SCAN+D3", "starting_structure": "a measured one from the Crystallography Open Database", "before_relaxation": {"space_group": "I4/mcm", "cell": {"a": 8.429, "c": 6.865}, "sites": [["Tl", "4a", 0, 0, 0.25], ["Ga", "4b", 0, 0.5, 0.25], ["Te", "8h", 0.17, 0.67, 0]]}}, "measured": ["Measured at an unlisted temperature: a = 8.429 Å and c = 6.865 Å (Müller et al., Zeitschrift für anorganische und allgemeine Chemie 398, 207, 1973; COD 1527851). The relaxed volume is 0.9% larger. In the measured cell, the relaxed fractional coordinates put every atom within 0.02 Å of its measured place."], "notes_on_the_results": {"notes": ["Relaxed TlGaTe₂: space group I4/mcm, 8 atoms in the primitive cell, 30.75 Å³ per atom, 7.15 g/cm³", "Neighbours: Tl has 2 Tl at 3.42 Å and 8 Te at 3.59 Å. Ga has 4 Te at 2.65 Å [GaTe₄ tetrahedron, angles 100 to 115°]. Te has 2 Ga at 2.65 Å (80° apart) and 4 Tl at 3.59 Å. The shortest Ga–Ga distance is 3.42 Å.", "Formation energy: −0.448 eV per atom, from hcp Tl (space group P6_3/mmc), α-Ga (space group Cmce) and trigonal Te (space group P3_121).", "Magnetism: no moments survive from a start with parallel spins.", "Band gap (r²SCAN+D3): 0.73 eV, indirect, from the zone-boundary point k = (1, 0, 0) to a point near k = (0.5, 0.5, 0.25). The least direct gap is 0.79 eV, at a point near k = (1, 0, 0.11). Spin–orbit coupling, which is left out, may narrow or close this gap. In our tests on 202 insulators with thallium, pooled over methods from PBE and r²SCAN to hybrids and G₀W₀, it took 0.15 eV off the gap in the median, and up to 1.0. Here k is in the reciprocal axes of the conventional cell."]}, "run_times": {"this_calculation": ["r²SCAN+D3 single point (8 atoms, 32 k-points, spin-polarised): 6 s on 4 vCPUs (AMD EPYC).", "r²SCAN+D3 relaxation, 2 runs (8 atoms): 10 s (192 k-points, 4 steps) and 11 s (96 k-points, 6 steps) on 4 vCPUs (AMD EPYC).", "r²SCAN+D3 single point with band energies, 6 runs (8 atoms, 96 k-points): from 5 s (bands at 10 k-points) to 9 s (bands at 59 k-points) on 4 vCPUs (AMD EPYC), summing to 36 s.", "s-dftd3, D3 dispersion energies at several volumes (8 atoms): 1 s on 4 vCPUs (AMD EPYC).", "Together these used 4.3 vCPU-minutes."]}}